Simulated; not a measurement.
{"formula": "C14H20N2NaO2P", "space_group": "Cc", "property": "vacancy", "of": {"defect": "Na vacancy", "charge": 0}, "method": {"name": "r²SCAN+rVV10 supercell, relaxed in a fixed cell", "program": "dft", "known_error": "In 25 pure metals the vacancy's energy was 0.3 eV from the measured one on average and up to 1.1 eV off, and five vacancies other than O's in compounds with a gap were 0.2 to 1.1 eV too low; no alloy or metallic compound was checked, and of magnetic compounds only two oxides, whose O vacancies were 0.3 and 0.9 eV too high."}, "notes": ["Only the neutral defect was calculated, though in a crystal with a gap a charged one may cost less.", "The remaining notes are on the crystal's structure and ground state.", "The gap in r²SCAN+rVV10 is typically 20 to 30% too narrow, by our tests."], "values": {"formation_energy_with_its_atom_put_in_its_element_eV": null, "element_as": null, "change_of_net_moment_muB": null}, "structure": {"cell": {"a": 14.89, "b": 8.297, "c": 12.319, "beta": 95.03}, "sites": [["Na", "4a", 0.0089, 0.1687, -0.001], ["C", "4a", 0.0144, 0.3733, 0.3358], ["C", "4a", 0.0586, 0.4421, 0.5199], ["C", "4a", 0.0513, 0.297, 0.4436], ["C", "4a", 0.1833, 0.2361, 0.1635], ["C", "4a", 0.2354, 0.0766, 0.0235], ["C", "4a", 0.2291, 0.2971, 0.6991], ["C", "4a", 0.2266, 0.3535, 0.8065], ["C", "4a", 0.2668, 0.1456, 0.2086], ["C", "4a", 0.3147, 0.1156, 0.1055], ["C", "4a", 0.3012, 0.3315, 0.6395], ["C", "4a", 0.2963, 0.4447, 0.8563], ["C", "4a", 0.3724, 0.4257, 0.6873], ["C", "4a", 0.37, 0.4829, 0.7971], ["C", "4a", 0.449, -0.0045, 0.3747], ["P", "4a", 0.0098, 0.0789, 0.7311], ["O", "4a", 0.1615, 0.1743, 0.0542], ["O", "4a", 0.4923, 0.0575, 0.4754], ["N", "4a", 0.4484, 0.5297, 0.1405], ["N", "4a", 0.444, 0.4276, 0.3319], ["H", "4a", 0.0444, 0.4129, 0.6033], ["H", "4a", 0.0033, 0.2086, 0.4702], ["H", "4a", 0.0682, 0.435, 0.2973], ["H", "4a", 0.125, 0.4989, 0.5218], ["H", "4a", 0.1162, 0.2374, 0.4387], ["H", "4a", 0.1251, 0.216, 0.2098], ["H", "4a", 0.1733, 0.2251, 0.6637], ["H", "4a", 0.2164, 0.0507, 0.5282], ["H", "4a", 0.1691, 0.3236, 0.8511], ["H", "4a", 0.1964, 0.3657, 0.1586], ["H", "4a", 0.2466, 0.1061, 0.9394], ["H", "4a", 0.2484, 0.0308, 0.2443], ["H", "4a", 0.3035, 0.2867, 0.5569], ["H", "4a", 0.3066, 0.2161, 0.2699], ["H", "4a", 0.2951, 0.5142, 0.4398], ["H", "4a", 0.3489, 0.2253, 0.0816], ["H", "4a", 0.3637, 0.0177, 0.1136], ["H", "4a", 0.385, 0.062, 0.8903], ["H", "4a", 0.4356, 0.0974, 0.3198], ["H", "4a", 0.4818, 0.2131, 0.7785]], "relaxed_in": "r²SCAN+rVV10", "starting_structure": "a measured one from the Crystallography Open Database"}, "ground_state": {"method": "r²SCAN+rVV10", "program": "dft", "energy_above_hull_meV_per_atom": 213, "magnetic_order": "none"}, "notes_on_the_results": {"notes": ["Its energy isn't settled. Of the 111 atoms over 5.0 Å away, it moves 4 by more than the 0.5 Å that is allowed. The largest such move is H's 2.51 Å, so the supercell may be too small for it, or the crystal unstable. In a supercell of 160 atoms that repeats every 8.5 Å, the calculation gave 4.45 eV for the vacancy, against bcc Na (space group Im-3m). The cell's net moment changed by 1.00 μB. A lone vacancy's energy in this crystal may be very different, so nothing here counts as a value. A learned potential (PET-OMat) gave DFT its first guess.", "The remaining notes are on the crystal's structure and ground state.", "Its volume ends 8% smaller than in the measured structure from which it began. The calculation leaves out thermal and zero-point expansion."]}, "run_times": {"this_property": ["Choice of a supercell: 2 s on 16 vCPUs (AMD EPYC).", "The learned potential PET-OMat, relaxations of a supercell with a vacancy (159 atoms, 1 defect position): 15 min on 16 vCPUs (Intel Xeon).", "r²SCAN+rVV10 relaxation in a fixed cell, 7 runs (4 k-points): from 66 s (159 atoms, spin-polarised, 8 steps) to 2.4 min (160 atoms, 39 steps) on 16 vCPUs, summing to 10 min.", "r²SCAN+rVV10 single point, 12 runs: from 9 s (80 atoms, 8 k-points) to 1.7 min (159 atoms, 12 k-points, spin-polarised) on 16 vCPUs, summing to 8.0 min.", "Together these used 8.8 vCPU-hours.", "Its runs, timed or not, include those on the perfect crystal, but not any shared ones behind its element's energy."]}}